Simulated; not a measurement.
{"material": "amorphous Lu₂O₃ on InP", "family": "amorphous insulators on silicon, germanium and other cubic channels", "design": {"channel": "InP", "host": "Lu", "guest": null, "share": 0.5, "nitrogen": 0}, "what": "one periodic stack of amorphous Lu₂O₃ and InP(001), with two interfaces", "formula": "In48Lu56O96P40", "method": "A stack is periodic, with two abrupt interfaces on InP(001), and has no native oxide, interlayer, hydrogen or fixed charge. Both of the channel's faces end in In. The insulator has just enough extra anions to take the electrons of the faces' cut bonds. The insulator was melted and quenched between the faces by the learned potential PET-MAD, with every mass set to 25 u, under restraints that keep the channel whole, its back bonds free of anions, the anions apart and the film unpolarised. Then r²SCAN relaxed it for up to about eight steps at one k-point, with the channel's inner planes held, and lined up the two sides by the potentials at their atoms. The insulator's edges are medians over 6 cells of the glass alone, which PET-MAD quenched and r²SCAN relaxed. They are from PBE0 with 1/ε∞ of exact exchange, in one snapshot of PET-MAD's zero-point and 300 K vibrations. The channel's edges are HSE06's at r²SCAN's lattice, with the valence edge raised as spin–orbit coupling raises r²SCAN's. The code is our DFT code, but for the channel's lattice and spin–orbit shift and the glass's ε∞, which are VASP's.", "check_against_measurements": {"summary": "This method failed its check, against internal photoemission from one group on 12 channels and photoemission from seven groups on silicon. Between channels, a change in the insulator's conduction edge over the channel's valence edge was 0.68 eV off (root mean square), where 0.5 was allowed and predicting no change gives 0.70. A change of insulator was 0.69 eV off for electrons, against 0.64, and 0.87 for holes, against 0.92. Without silica, both were about twice as far off as predicting no change. Against internal photoemission, the conduction edges of insulators other than silica lay 0.5 eV too low on silicon, on average, and 0.5 eV too high on germanium. Barriers for holes were 0.7 eV too high on average, and Al₂O₃'s and HfO₂'s on silicon 0.9 to 2.3 eV too high. Nine of the alloy channels weren't compared, SiGe among them. The channel's gap, which the barrier for electrons subtracts, is unchecked, as are the density, the permittivity and the bonds.", "properties": {}}, "caveats": ["The potential feels no long-range field, and it sets where the ions near the interface end up, and so the interface's dipole. Melting eight pairs again in r²SCAN moved their mean barriers by up to 0.7 eV, and the standard errors leave that out.", "A stack has a gap if r²SCAN gives it over 0.3 eV at its one k-point. The others are averaged in, and the mean is unsound if they are the majority.", "By our own rule, a cell is partly crystallised if its cations' strongest Bragg peak is over half a perfect crystal's. Glassy ones have 0.15 to 0.4 of it, and some lie between.", "The hybrid's gaps of these glasses can miss those of real films by about 2 eV either way. Silica's is 9.9 eV against a measured 8.9 (Afanas'ev and Stesmans, 2000)."], "this_stack": {"electron_barrier_ev": 2.234, "hole_barrier_ev": 1.931, "r2scan_gap_at_one_k_point_ev": 1.674}, "mean_of_all_stacks": {"electron_barrier_ev": 2.25, "hole_barrier_ev": 1.915, "percent_with_a_gap": 100.0}, "partly_crystallised": false, "strongest_bragg_peak_of_the_cations": 0.327, "mean_atom_of_the_channel_faces": {"bonds_to_insulator_anions": 2.562, "bonds_to_insulator_cations": 0.062, "bonds_along_the_face": 0.0, "share_with_under_four_bonds": 0.0}, "largest_force_left_ev_angstrom": 0.038, "quench_ps": 13.8, "structure_from_learned_potential": {"lattice_angstrom": [[11.81, 0.0, 0.0], [0.0, 11.81, 0.0], [0.0, 0.0, 32.14]], "sites_fractional": [["In", 0.9849, 0.9883, 0.4581], ["In", 0.2781, 0.2692, 0.4612], ["In", 0.9912, 0.5091, 0.4598], ["In", 0.2321, 0.7573, 0.4701], ["In", 0.5602, 0.0197, 0.4642], ["In", 0.7603, 0.2567, 0.4619], ["In", 0.5028, 0.5095, 0.4479], ["In", 0.7655, 0.7156, 0.4706], ["P", 0.1317, 0.3793, 0.417], ["P", 0.3987, 0.1261, 0.4204], ["P", 0.1324, 0.8825, 0.4152], ["P", 0.3656, 0.6441, 0.4146], ["P", 0.6329, 0.3729, 0.4112], ["P", 0.8777, 0.1294, 0.4132], ["P", 0.6433, 0.8655, 0.418], ["P", 0.8754, 0.6266, 0.41], ["In", 0.007, 0.2551, 0.3686], ["In", 0.2611, 0.008, 0.3699], ["In", 0.0052, 0.7554, 0.3676], ["In", 0.2513, 0.5051, 0.3686], ["In", 0.5028, 0.2506, 0.3671], ["In", 0.7505, 0.9989, 0.3682], ["In", 0.505, 0.7584, 0.3692], ["In", 0.7522, 0.5014, 0.3656], ["P", 0.125, 0.125, 0.3215], ["P", 0.375, 0.375, 0.3215], ["P", 0.125, 0.625, 0.3215], ["P", 0.375, 0.875, 0.3215], ["P", 0.625, 0.125, 0.3215], ["P", 0.875, 0.375, 0.3215], ["P", 0.625, 0.625, 0.3215], ["P", 0.875, 0.875, 0.3215], ["In", 0.0, 0.0, 0.2756], ["In", 0.25, 0.25, 0.2756], ["In", 0.0, 0.5, 0.2756], ["In", 0.25, 0.75, 0.2756], ["In", 0.5, 0.0, 0.2756], ["In", 0.75, 0.25, 0.2756], ["In", 0.5, 0.5, 0.2756], ["In", 0.75, 0.75, 0.2756], ["P", 0.125, 0.375, 0.2297], ["P", 0.375, 0.125, 0.2297], ["P", 0.125, 0.875, 0.2297], ["P", 0.375, 0.625, 0.2297], ["P", 0.625, 0.375, 0.2297], ["P", 0.875, 0.125, 0.2297], ["P", 0.625, 0.875, 0.2297], ["P", 0.875, 0.625, 0.2297], ["In", 0.0, 0.25, 0.1837], ["In", 0.25, 0.0, 0.1837], ["In", 0.0, 0.75, 0.1837], ["In", 0.25, 0.5, 0.1837], ["In", 0.5, 0.25, 0.1837], ["In", 0.75, 0.0, 0.1837], ["In", 0.5, 0.75, 0.1837], ["In", 0.75, 0.5, 0.1837], ["P", 0.125, 0.125, 0.1378], ["P", 0.375, 0.375, 0.1378], ["P", 0.125, 0.625, 0.1378], ["P", 0.375, 0.875, 0.1378], ["P", 0.625, 0.125, 0.1378], ["P", 0.875, 0.375, 0.1378], ["P", 0.625, 0.625, 0.1378], ["P", 0.875, 0.875, 0.1378], ["In", 0.9984, 0.0031, 0.0902], ["In", 0.2479, 0.2492, 0.0904], ["In", 0.996, 0.5052, 0.0921], ["In", 0.2384, 0.7573, 0.0919], ["In", 0.4942, 0.0057, 0.091], ["In", 0.7534, 0.2468, 0.0933], ["In", 0.498, 0.5032, 0.0945], ["In", 0.7397, 0.757, 0.0918], ["P", 0.123, 0.3828, 0.0462], ["P", 0.3691, 0.1238, 0.0419], ["P", 0.113, 0.8734, 0.0393], ["P", 0.368, 0.6257, 0.0506], ["P", 0.6233, 0.3751, 0.052], ["P", 0.8757, 0.1311, 0.0433], ["P", 0.6216, 0.8873, 0.0431], ["P", 0.8535, 0.617, 0.047], ["In", 0.99, 0.2738, 0.9985], ["In", 0.2557, 0.9931, 0.9901], ["In", 0.943, 0.7647, 0.0031], ["In", 0.2682, 0.4901, 0.0022], ["In", 0.5053, 0.2671, 0.9998], ["In", 0.7431, 0.0198, 0.9925], ["In", 0.4739, 0.7659, 0.0072], ["In", 0.7452, 0.4743, 0.9977], ["Lu", 0.5786, 0.5261, 0.9208], ["Lu", 0.5109, 0.058, 0.9165], ["O", 0.1347, 0.6628, 0.5729], ["O", 0.5191, 0.2247, 0.7084], ["O", 0.7439, 0.588, 0.9423], ["O", 0.0933, 0.2511, 0.9465], ["O", 0.3944, 0.161, 0.841], ["Lu", 0.6891, 0.8892, 0.7619], ["Lu", 0.4876, 0.0297, 0.574], ["O", 0.9706, 0.0605, 0.5207], ["O", 0.6053, 0.6155, 0.4849], ["O", 0.3285, 0.8375, 0.7843], ["Lu", 0.8105, 0.9469, 0.5342], ["O", 0.5251, 0.4195, 0.6537], ["O", 0.672, 0.3343, 0.5133], ["Lu", 0.5236, 0.4418, 0.7212], ["Lu", 0.919, 0.3901, 0.724], ["O", 0.1523, 0.8589, 0.5211], ["O", 0.3038, 0.3482, 0.7918], ["Lu", 0.2312, 0.548, 0.5357], ["Lu", 0.0259, 0.2635, 0.5269], ["Lu", 0.0166, 0.989, 0.8131], ["O", 0.1469, 0.4691, 0.6432], ["O", 0.6467, 0.6114, 0.6457], ["O", 0.2004, 0.6815, 0.7315], ["Lu", 0.5013, 0.3731, 0.5398], ["Lu", 0.5223, 0.7548, 0.5178], ["O", 0.8919, 0.0443, 0.6467], ["O", 0.9086, 0.378, 0.6547], ["O", 0.3364, 0.1139, 0.9376], ["O", 0.0858, 0.1657, 0.6696], ["Lu", 0.7335, 0.2431, 0.9288], ["Lu", 0.6302, 0.7538, 0.683], ["Lu", 0.2215, 0.0726, 0.6384], ["O", 0.6716, 0.0333, 0.7153], ["O", 0.1182, 0.621, 0.4874], ["O", 0.5683, 0.6837, 0.8783], ["O", 0.8348, 0.554, 0.598], ["Lu", 0.978, 0.5451, 0.6394], ["O", 0.3241, 0.2218, 0.6309], ["Lu", 0.502, 0.2429, 0.6417], ["O", 0.9129, 0.5691, 0.7027], ["Lu", 0.8631, 0.7674, 0.8312], ["O", 0.8761, 0.3838, 0.9666], ["O", 0.9324, 0.6648, 0.781], ["Lu", 0.2186, 0.5355, 0.8824], ["Lu", 0.2266, 0.6147, 0.6686], ["O", 0.0541, 0.4456, 0.8823], ["O", 0.0679, 0.4341, 0.7631], ["O", 0.6925, 0.0298, 0.5776], ["O", 0.5193, 0.0494, 0.6416], ["O", 0.8325, 0.3221, 0.8793], ["O", 0.7897, 0.8799, 0.8812], ["Lu", 0.7736, 0.6041, 0.7475], ["Lu", 0.7015, 0.7748, 0.9237], ["O", 0.714, 0.4089, 0.7111], ["O", 0.9434, 0.0863, 0.8649], ["Lu", 0.4849, 0.5684, 0.6127], ["Lu", 0.2161, 0.3446, 0.6033], ["O", 0.5158, 0.2104, 0.568], ["O", 0.2151, 0.5738, 0.9492], ["O", 0.7151, 0.846, 0.6365], ["Lu", 0.9827, 0.0813, 0.7104], ["O", 0.3934, 0.9434, 0.8803], ["O", 0.8806, 0.6114, 0.8643], ["O", 0.5725, 0.8951, 0.9327], ["O", 0.6251, 0.4587, 0.5776], ["O", 0.0814, 0.8458, 0.7775], ["O", 0.2996, 0.9785, 0.6861], ["O", 0.8419, 0.942, 0.7962], ["O", 0.3378, 0.7093, 0.5242], ["Lu", 0.7171, 0.4337, 0.6418], ["O", 0.2611, 0.7259, 0.8875], ["O", 0.8325, 0.4488, 0.7861], ["Lu", 0.7244, 0.3555, 0.8255], ["Lu", 0.2401, 0.1799, 0.8002], ["Lu", 0.6935, 0.2132, 0.7329], ["O", 0.7196, 0.194, 0.7983], ["Lu", 0.7036, 0.2043, 0.5618], ["O", 0.7039, 0.714, 0.8001], ["O", 0.7018, 0.1015, 0.4962], ["O", 0.6225, 0.3762, 0.9559], ["O", 0.1722, 0.2005, 0.8679], ["Lu", 0.1729, 0.7554, 0.9438], ["O", 0.5969, 0.9686, 0.8124], ["O", 0.2069, 0.9882, 0.8268], ["O", 0.0412, 0.9099, 0.7005], ["O", 0.8427, 0.1, 0.9435], ["O", 0.3551, 0.534, 0.7135], ["O", 0.5772, 0.617, 0.7369], ["O", 0.6976, 0.2322, 0.6313], ["Lu", 0.2365, 0.5045, 0.7683], ["Lu", 0.0047, 0.2557, 0.8879], ["O", 0.1209, 0.9328, 0.6054], ["O", 0.3436, 0.69, 0.6286], ["O", 0.5919, 0.4478, 0.8618], ["Lu", 0.4365, 0.7832, 0.9082], ["O", 0.3354, 0.836, 0.9695], ["O", 0.3416, 0.4065, 0.8846], ["O", 0.8772, 0.6039, 0.5106], ["Lu", 0.2675, 0.2792, 0.9257], ["O", 0.1582, 0.596, 0.8225], ["Lu", 0.4009, 0.7049, 0.745], ["O", 0.5477, 0.7092, 0.5781], ["Lu", 0.0201, 0.7348, 0.7267], ["O", 0.4953, 0.9374, 0.5165], ["Lu", 0.2552, 0.8013, 0.5807], ["O", 0.3492, 0.0696, 0.7614], ["O", 0.3966, 0.6055, 0.7999], ["O", 0.6376, 0.1504, 0.8844], ["O", 0.7739, 0.7705, 0.7192], ["O", 0.3613, 0.3554, 0.9762], ["O", 0.8703, 0.2151, 0.7217], ["O", 0.515, 0.669, 0.9562], ["O", 0.9033, 0.8475, 0.486], ["O", 0.1332, 0.9462, 0.9369], ["O", 0.056, 0.7061, 0.6582], ["Lu", 0.4188, 0.9841, 0.8145], ["Lu", 0.9461, 0.2167, 0.6276], ["Lu", 0.7294, 0.7156, 0.59], ["Lu", 0.7084, 0.0265, 0.6453], ["O", 0.8967, 0.821, 0.5769], ["Lu", 0.9214, 0.5393, 0.9203], ["Lu", 0.5685, 0.5957, 0.8174], ["O", 0.3901, 0.4016, 0.487], ["O", 0.1295, 0.4024, 0.546], ["O", 0.1801, 0.175, 0.5028], ["O", 0.8291, 0.865, 0.9675], ["Lu", 0.7388, 0.0534, 0.8403], ["Lu", 0.9808, 0.873, 0.6363], ["Lu", 0.9352, 0.9541, 0.913], ["Lu", 0.2323, 0.032, 0.8887], ["Lu", 0.211, 0.9472, 0.7433], ["O", 0.0977, 0.1922, 0.5866], ["O", 0.3617, 0.4551, 0.5769], ["Lu", 0.1488, 0.032, 0.5444], ["O", 0.705, 0.7981, 0.5265], ["O", 0.6052, 0.1346, 0.9705], ["O", 0.002, 0.6902, 0.9472], ["Lu", 0.7974, 0.4563, 0.5398], ["O", 0.5665, 0.4033, 0.7865], ["O", 0.8695, 0.2875, 0.5679], ["O", 0.9038, 0.3663, 0.4884], ["Lu", 0.4421, 0.3378, 0.8331], ["Lu", 0.0055, 0.7335, 0.5307], ["O", 0.3127, 0.9922, 0.5789], ["Lu", 0.4669, 0.0332, 0.7072], ["O", 0.0976, 0.0924, 0.7641], ["Lu", 0.9856, 0.5198, 0.816], ["Lu", 0.188, 0.7801, 0.8245], ["O", 0.0244, 0.8514, 0.8604], ["O", 0.518, 0.8511, 0.7242]]}, "structure_after_r2scan": {"lattice_angstrom": [[11.81, 0.0, 0.0], [0.0, 11.81, 0.0], [0.0, 0.0, 32.14]], "sites_fractional": [["In", 0.9851, 0.9826, 0.4581], ["In", 0.2765, 0.2659, 0.461], ["In", 0.9904, 0.5043, 0.4594], ["In", 0.2311, 0.7538, 0.4697], ["In", 0.5631, 0.0152, 0.464], ["In", 0.7608, 0.2522, 0.4611], ["In", 0.5011, 0.5053, 0.447], ["In", 0.7664, 0.7102, 0.4696], ["P", 0.1322, 0.3769, 0.4165], ["P", 0.3995, 0.1234, 0.4204], ["P", 0.1333, 0.8803, 0.4149], ["P", 0.3651, 0.6414, 0.4141], ["P", 0.6329, 0.3702, 0.4108], ["P", 0.879, 0.1257, 0.4129], ["P", 0.6445, 0.8622, 0.4172], ["P", 0.8767, 0.623, 0.4091], ["In", 0.0064, 0.2536, 0.3688], ["In", 0.2612, 0.0075, 0.3702], ["In", 0.005, 0.7547, 0.368], ["In", 0.2506, 0.5037, 0.3687], ["In", 0.5015, 0.2492, 0.3673], ["In", 0.7498, 0.9978, 0.3684], ["In", 0.5042, 0.757, 0.3695], ["In", 0.7508, 0.5, 0.3656], ["P", 0.125, 0.125, 0.3215], ["P", 0.375, 0.375, 0.3215], ["P", 0.125, 0.625, 0.3215], ["P", 0.375, 0.875, 0.3215], ["P", 0.625, 0.125, 0.3215], ["P", 0.875, 0.375, 0.3215], ["P", 0.625, 0.625, 0.3215], ["P", 0.875, 0.875, 0.3215], ["In", 0.0, 0.0, 0.2756], ["In", 0.25, 0.25, 0.2756], ["In", 0.0, 0.5, 0.2756], ["In", 0.25, 0.75, 0.2756], ["In", 0.5, 0.0, 0.2756], ["In", 0.75, 0.25, 0.2756], ["In", 0.5, 0.5, 0.2756], ["In", 0.75, 0.75, 0.2756], ["P", 0.125, 0.375, 0.2297], ["P", 0.375, 0.125, 0.2297], ["P", 0.125, 0.875, 0.2297], ["P", 0.375, 0.625, 0.2297], ["P", 0.625, 0.375, 0.2297], ["P", 0.875, 0.125, 0.2297], ["P", 0.625, 0.875, 0.2297], ["P", 0.875, 0.625, 0.2297], ["In", 0.0, 0.25, 0.1837], ["In", 0.25, 0.0, 0.1837], ["In", 0.0, 0.75, 0.1837], ["In", 0.25, 0.5, 0.1837], ["In", 0.5, 0.25, 0.1837], ["In", 0.75, 0.0, 0.1837], ["In", 0.5, 0.75, 0.1837], ["In", 0.75, 0.5, 0.1837], ["P", 0.125, 0.125, 0.1378], ["P", 0.375, 0.375, 0.1378], ["P", 0.125, 0.625, 0.1378], ["P", 0.375, 0.875, 0.1378], ["P", 0.625, 0.125, 0.1378], ["P", 0.875, 0.375, 0.1378], ["P", 0.625, 0.625, 0.1378], ["P", 0.875, 0.875, 0.1378], ["In", 0.9993, 0.0016, 0.0902], ["In", 0.2496, 0.2471, 0.0897], ["In", 0.9975, 0.5036, 0.0918], ["In", 0.2388, 0.7567, 0.0916], ["In", 0.4956, 0.0037, 0.0901], ["In", 0.7532, 0.247, 0.093], ["In", 0.4986, 0.5024, 0.0944], ["In", 0.7414, 0.7552, 0.0914], ["P", 0.1237, 0.3808, 0.0453], ["P", 0.3704, 0.1215, 0.0403], ["P", 0.1134, 0.8718, 0.0389], ["P", 0.3669, 0.6227, 0.0502], ["P", 0.6227, 0.3743, 0.0508], ["P", 0.8756, 0.1292, 0.0434], ["P", 0.6235, 0.8838, 0.0419], ["P", 0.8537, 0.6135, 0.0464], ["In", 0.9904, 0.2694, 0.9982], ["In", 0.2568, 0.9874, 0.9894], ["In", 0.9465, 0.7594, 0.0026], ["In", 0.2702, 0.4861, 0.0011], ["In", 0.507, 0.2639, 0.9985], ["In", 0.7467, 0.0168, 0.992], ["In", 0.476, 0.7594, 0.0064], ["In", 0.7442, 0.4723, 0.9964], ["Lu", 0.5799, 0.5213, 0.9184], ["Lu", 0.5153, 0.055, 0.9159], ["O", 0.1338, 0.6553, 0.5715], ["O", 0.5205, 0.2128, 0.706], ["O", 0.7454, 0.583, 0.9406], ["O", 0.0945, 0.2452, 0.9462], ["O", 0.3982, 0.1541, 0.8405], ["Lu", 0.6966, 0.8858, 0.7616], ["Lu", 0.4876, 0.0231, 0.5735], ["O", 0.9702, 0.054, 0.5199], ["O", 0.604, 0.6119, 0.4829], ["O", 0.3338, 0.8296, 0.7842], ["Lu", 0.8107, 0.9399, 0.534], ["O", 0.5277, 0.4122, 0.6539], ["O", 0.6726, 0.3279, 0.5119], ["Lu", 0.5273, 0.4285, 0.7218], ["Lu", 0.9189, 0.3825, 0.7229], ["O", 0.1492, 0.8524, 0.5201], ["O", 0.3085, 0.3409, 0.7903], ["Lu", 0.233, 0.5416, 0.5343], ["Lu", 0.0248, 0.2563, 0.5258], ["Lu", 0.0212, 0.9835, 0.8127], ["O", 0.1487, 0.4632, 0.641], ["O", 0.6489, 0.6053, 0.6452], ["O", 0.2058, 0.6752, 0.731], ["Lu", 0.5022, 0.366, 0.5385], ["Lu", 0.5227, 0.7488, 0.5173], ["O", 0.8937, 0.037, 0.6457], ["O", 0.91, 0.3733, 0.6533], ["O", 0.3405, 0.1095, 0.9364], ["O", 0.0867, 0.1597, 0.6688], ["Lu", 0.7376, 0.2402, 0.9289], ["Lu", 0.6339, 0.7481, 0.6825], ["Lu", 0.2223, 0.0663, 0.638], ["O", 0.6723, 0.0274, 0.7152], ["O", 0.1189, 0.6154, 0.4858], ["O", 0.5724, 0.6857, 0.8783], ["O", 0.836, 0.548, 0.597], ["Lu", 0.9797, 0.5403, 0.6387], ["O", 0.325, 0.2143, 0.6285], ["Lu", 0.503, 0.2361, 0.6407], ["O", 0.9156, 0.5627, 0.702], ["Lu", 0.8699, 0.7611, 0.8314], ["O", 0.8745, 0.3776, 0.9661], ["O", 0.9362, 0.6575, 0.7809], ["Lu", 0.224, 0.5277, 0.8812], ["Lu", 0.2301, 0.606, 0.6679], ["O", 0.0591, 0.4373, 0.8813], ["O", 0.0703, 0.4263, 0.7617], ["O", 0.6933, 0.0225, 0.5768], ["O", 0.5204, 0.0416, 0.6405], ["O", 0.8365, 0.3209, 0.8797], ["O", 0.7952, 0.8737, 0.8813], ["Lu", 0.7779, 0.5987, 0.7474], ["Lu", 0.7067, 0.7729, 0.9245], ["O", 0.7163, 0.4032, 0.7101], ["O", 0.9455, 0.0793, 0.8647], ["Lu", 0.4871, 0.5604, 0.6123], ["Lu", 0.2174, 0.3377, 0.6014], ["O", 0.5159, 0.2029, 0.5661], ["O", 0.2161, 0.5669, 0.9475], ["O", 0.716, 0.8412, 0.6361], ["Lu", 0.9844, 0.076, 0.7101], ["O", 0.3995, 0.9382, 0.8796], ["O", 0.8865, 0.6038, 0.8637], ["O", 0.5755, 0.891, 0.9339], ["O", 0.625, 0.4541, 0.5761], ["O", 0.086, 0.8391, 0.7773], ["O", 0.3011, 0.9732, 0.6853], ["O", 0.8485, 0.9341, 0.7958], ["O", 0.3372, 0.7056, 0.5232], ["Lu", 0.7195, 0.4253, 0.6417], ["O", 0.2652, 0.7198, 0.8867], ["O", 0.8354, 0.4414, 0.7851], ["Lu", 0.7302, 0.3458, 0.8247], ["Lu", 0.243, 0.1724, 0.7995], ["Lu", 0.6908, 0.2094, 0.7361], ["O", 0.7492, 0.1835, 0.7989], ["Lu", 0.7047, 0.1964, 0.5605], ["O", 0.7107, 0.7156, 0.8], ["O", 0.7049, 0.0945, 0.4949], ["O", 0.6217, 0.372, 0.9532], ["O", 0.1741, 0.1934, 0.8671], ["Lu", 0.1746, 0.7482, 0.9427], ["O", 0.6035, 0.9666, 0.8112], ["O", 0.2134, 0.9832, 0.8256], ["O", 0.0412, 0.9036, 0.7001], ["O", 0.8468, 0.0965, 0.9431], ["O", 0.3594, 0.5259, 0.7126], ["O", 0.582, 0.6027, 0.7411], ["O", 0.6981, 0.2263, 0.6288], ["Lu", 0.2389, 0.496, 0.7673], ["Lu", 0.0073, 0.2483, 0.8878], ["O", 0.121, 0.9267, 0.6048], ["O", 0.3427, 0.6811, 0.6265], ["O", 0.5944, 0.4517, 0.8558], ["Lu", 0.4381, 0.7793, 0.9087], ["O", 0.3366, 0.8299, 0.9687], ["O", 0.3469, 0.3994, 0.8838], ["O", 0.8785, 0.5955, 0.5089], ["Lu", 0.2694, 0.2735, 0.9251], ["O", 0.1616, 0.5881, 0.8213], ["Lu", 0.4048, 0.6957, 0.745], ["O", 0.5489, 0.7015, 0.5774], ["Lu", 0.0252, 0.7284, 0.7265], ["O", 0.497, 0.9317, 0.5154], ["Lu", 0.2534, 0.7936, 0.5805], ["O", 0.3537, 0.0627, 0.7607], ["O", 0.4008, 0.5941, 0.7999], ["O", 0.6425, 0.148, 0.8832], ["O", 0.7773, 0.7643, 0.7186], ["O", 0.3618, 0.351, 0.9753], ["O", 0.8664, 0.2084, 0.7176], ["O", 0.5129, 0.6588, 0.9555], ["O", 0.9035, 0.8409, 0.4849], ["O", 0.1356, 0.9413, 0.9364], ["O", 0.061, 0.6998, 0.6577], ["Lu", 0.4254, 0.978, 0.8139], ["Lu", 0.9461, 0.2104, 0.6272], ["Lu", 0.7305, 0.7092, 0.59], ["Lu", 0.71, 0.0225, 0.6455], ["O", 0.897, 0.8133, 0.5766], ["Lu", 0.9244, 0.5304, 0.9198], ["Lu", 0.5731, 0.6056, 0.8184], ["O", 0.3888, 0.3991, 0.4861], ["O", 0.1337, 0.3937, 0.5431], ["O", 0.1778, 0.1665, 0.5004], ["O", 0.8348, 0.8621, 0.967], ["Lu", 0.7476, 0.0471, 0.841], ["Lu", 0.9816, 0.8669, 0.6362], ["Lu", 0.9415, 0.9482, 0.9132], ["Lu", 0.2363, 0.0248, 0.8879], ["Lu", 0.2158, 0.9401, 0.743], ["O", 0.0978, 0.1862, 0.5852], ["O", 0.3631, 0.4482, 0.5758], ["Lu", 0.1488, 0.0255, 0.5437], ["O", 0.7062, 0.7908, 0.5256], ["O", 0.6084, 0.1324, 0.9694], ["O", 0.0032, 0.6841, 0.9468], ["Lu", 0.7975, 0.4496, 0.5396], ["O", 0.5775, 0.3449, 0.7814], ["O", 0.8706, 0.2819, 0.5667], ["O", 0.9041, 0.3601, 0.4869], ["Lu", 0.4476, 0.3281, 0.8306], ["Lu", 0.0047, 0.7264, 0.53], ["O", 0.3127, 0.9845, 0.5773], ["Lu", 0.4705, 0.0251, 0.7064], ["O", 0.1011, 0.0863, 0.7633], ["Lu", 0.9892, 0.5115, 0.8155], ["Lu", 0.1931, 0.7724, 0.824], ["O", 0.0314, 0.8471, 0.8606], ["O", 0.5202, 0.8411, 0.7239]]}, "definitions": "The barrier for holes is the channel's valence edge less the insulator's, and that for electrons is the insulator's conduction edge less the channel's. By our own rule, the glass's valence edge passes over one filled level for every 20 anions, which in oxides usually puts it 0.2 to 0.7 eV under the highest, and with nitrogen can put it further. Its conduction edge passes over up to as many empty levels that are spread over fewer than ten atoms.", "run_times": ["r²SCAN and HSE06 on the channel's crystal in our DFT code (8 atoms): 28 s on 16 vCPUs (AMD EPYC).", "melt, quench and vibrations of the glass with PET-MAD, 6 runs (100 atoms): 776 to 1,995 s each on 4 vCPUs (AMD EPYC, Intel Xeon).", "r²SCAN relaxation of the glass in our DFT code, 6 runs (100 atoms): 135 to 831 s each on 16 vCPUs (AMD EPYC).", "levels of the glass in our DFT code, once with HSE06 and twice with dielectric-dependent PBE0, 6 runs (100 atoms): 531 to 915 s each on 16 vCPUs (AMD EPYC, Intel Xeon).", "melt and quench of the insulator on the channel with PET-MAD, 10 runs (240 atoms): 660 to 1,593 s each on 16 vCPUs (AMD EPYC, Intel Xeon).", "r²SCAN relaxation of the stack in our DFT code, 10 runs (240 atoms): 294 to 681 s each on 16 vCPUs (AMD EPYC, Intel Xeon)."]}